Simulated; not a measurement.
{"formula": "Na3MnSb2Se6", "space_group": "C2/m", "property": "relaxed structure and formation energy", "method": {"name": "r²SCAN", "program": "dft", "known_error": "On magnetic metals in our tests, it missed measured formation enthalpies by 0.08 eV per atom and volumes by 2% on average. Its competing phases and elements may have used any of our builds. Put on one zero, their energies agreed within 0.13 meV per atom in nine of ten, but about one magnetic run in fifty ended in another state."}, "notes": ["A learned potential took the relaxation's first steps, and DFT finished it. No distortion of lower symmetry was looked for, except any that an order of spins or orbitals brings, so the crystal may be unstable against one.", "The values with spin–orbit coupling rest on a further run, with no atom moved and the spins started along c. All the others leave it out.", "The hull is built from a list of measured and predicted phases of these elements, in the same method. Most of those were relaxed by a learned potential and then loosely by DFT, which in a few left the potential's cell as it was.", "In our tests the cohesive energies of 22 transition metals missed by 0.4 eV per atom on average, and a compound carries its elements' errors in proportion.", "The states at the Fermi level are averaged over about 0.1 eV.", "A label such as Na1 counts that element's sites, in the structure's order.", "Our list of phases has no other structure of this formula, so none was compared.", "Without a U, r²SCAN can turn an insulating sulfide or selenide with moments into a metal, as r²SCAN did GaV₄S₈ in our tests, though most such metals had no gap in HSE06 either.", "r²SCAN can give a metal moments that are too large, or that the real one lacks, and can choose the wrong order."], "caution": "Some of these results are doubtful; see the notes after them.", "structure": {"cell": {"a": 6.95, "b": 12.036, "c": 7.361, "beta": 108.39}, "sites": [["Na", "2a", 0, 0, 0], ["Na", "4g", 0, 0.3255, 0], ["Mn", "2d", 0, 0.5, 0.5], ["Sb", "4h", 0, 0.1658, 0.5], ["Se", "4i", 0.254, 0, 0.7272], ["Se", "8j", 0.2349, 0.3394, 0.7235]], "relaxed_in": "r²SCAN", "before_relaxation": {"source": "a calculated one from the Alexandria database", "space_group": "C2/m", "cell": {"a": 7.001, "b": 12.167, "c": 7.407, "beta": 108.61}, "sites": [["Na", "2a", 0, 0, 0], ["Na", "4g", 0, 0.3248, 0], ["Mn", "2d", 0, 0.5, 0.5], ["Sb", "4h", 0, 0.1657, 0.5], ["Se", "4i", 0.2676, 0, 0.719], ["Se", "8j", 0.2286, 0.3457, 0.7209]]}}, "values": {"formation_energy_eV_per_atom": -0.806, "energy_above_hull_meV_per_atom": 35, "cohesive_energy_eV_per_atom": 3.03, "band_gap_eV": 0.0, "states_at_fermi_level_per_eV_per_atom": 0.48, "unenhanced_sommerfeld_coefficient_mJ_per_K2_per_mol_of_atoms": 1.13, "density_g_per_cm3": 4.78, "volume_Å3_per_atom": 24.35, "magnetic_order": "ferromagnetic", "kind_of_order_is_decided_in_this_method": false, "net_moment_μB_per_formula_unit": 4.34, "formation_energy_with_spin_orbit_eV_per_atom": -0.801, "band_gap_with_spin_orbit_eV": 0.0, "states_at_fermi_level_with_spin_orbit_per_eV_per_atom": 0.48, "dimensions_of_bonding": 3, "is_polar": false, "nearest_neighbours_Å": {"Mn–Se": 2.72, "Sb–Se": 2.83, "Na–Se": 2.99}, "neighbours": {"Na1": "6 Se (4 at 2.99 and 2 at 3.06 Å) [NaSe₆ octahedron, angles 81 to 99°]", "Na2": "6 Se (2 at 2.99, 2 at 3.02 and 2 at 3.03 Å) [NaSe₆ octahedron, angles 80 to 98°]", "Mn": "6 Se (4 at 2.72 and 2 at 2.74 Å) [MnSe₆ octahedron]", "Sb": "6 Se (4 at 2.83 and 2 at 2.84 Å) [SbSe₆ octahedron, angles 85 to 92°]", "Se1": "1 Mn at 2.74 Å, 2 Sb at 2.83 Å and 3 Na (2 at 3.03 and 1 at 3.06 Å)", "Se2": "1 Mn at 2.72 Å, 2 Sb at 2.83 and 2.84 Å and 3 Na (2 at 2.99 and 1 at 3.02 Å)"}, "shortest_distances_of_other_pairs_Å": {"Na–Na": 3.92, "Sb–Sb": 3.99}, "lowest_mixture_of_other_formulas": [{"formula": "NaSbSe2", "space_group": "C2/c", "share_of_atoms": 0.667, "formation_energy_eV_per_atom": -0.758, "structure_is_by_analogy": true}, {"formula": "NaMnSe2", "space_group": "R-3m", "share_of_atoms": 0.333, "formation_energy_eV_per_atom": -1.007, "structure_is_by_analogy": true}], "energy_above_that_mixture_meV_per_atom": 35}, "notes_on_the_results": {"notes": ["Through its 6 Se, each Na shares edges with 6 Na, 2 Mn and 4 Sb, and corners with 2 Mn and 4 Sb. Through its 6 Se, Mn shares edges with 6 Na and 6 Sb, and corners with 6 Na. Through its 6 Se, Sb shares edges with 6 Na, 3 Mn and 3 Sb, and corners with 6 Na.", "The formation energy is relative to bcc Na, antiferromagnetic δ-Mn (lower in r²SCAN than its usual form), rhombohedral Sb and trigonal Se.", "The magnetic order is undecided, since the lowest states are too close to rank with confidence.", "Its Fermi level lies about 0.3 eV below a gap of about 1.4 eV, with 1 hole between them for every 12 atoms."]}, "run_times": {"relaxation_and_ground_state": ["The learned potential PET-OMat, first guess at the structure, which DFT may not use (12 atoms): 7 s on 4 vCPUs (Intel Xeon).", "r²SCAN single point (12 atoms, 40 k-points, spin-polarised): 21 s on 4 vCPUs (Intel Xeon).", "r²SCAN single point, 14 runs (spin-polarised): from 9 s (12 atoms, 180 k-points, light settings) to 75 s (24 atoms, 144 k-points) on 16 vCPUs (Intel Xeon), summing to 7.3 min.", "r²SCAN relaxation (12 atoms, 180 k-points, spin-polarised, 7 steps): 81 s on 16 vCPUs (Intel Xeon).", "r²SCAN single point with band energies, 2 runs (12 atoms, 288 k-points, spin-polarised): 29 s (bands at 21 k-points) and 72 s (bands at 227 k-points) on 16 vCPUs (Intel Xeon).", "r²SCAN single point with density of states (12 atoms, 84 k-points, 672-point k-mesh for the density of states, spin-polarised): 45 s on 16 vCPUs (Intel Xeon).", "r²SCAN+SOC single point with density of states (12 atoms, 84 k-points, 672-point k-mesh for the density of states): 1.8 min on 16 vCPUs (AMD EPYC).", "Together these used 3.4 vCPU-hours."]}}